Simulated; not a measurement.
{"formula": "Zr2Ti4C3Sb3", "space_group": "C2/c", "property": "electric field gradients and quadrupole couplings", "method": {"name": "r²SCAN", "program": "dft", "known_error": "In our tests on 74 crystals, 83 quadrupole couplings of various elements lay typically 10% from the measured ones, and within 25% four times in five, though small ones can be far off."}, "notes": ["The gradients are for atoms at rest. Vzz is the tensor's principal value of largest size. A coupling is the size of eQVzz/h, for the isotope's tabulated quadrupole moment Q (Stone, IAEA, INDC(NDS)-0833, 2021). A site's number counts its element's sites in the structure's order.", "Spin–orbit coupling is left out, which can move the gradients at and beside Sb. In our tests it moved some heavy elements' by next to nothing, and Bi's in Bi₂Se₃ by over half."], "values": {"sites": {"Zr": {"Vzz_1e21_V_per_m2": 1.89, "asymmetry": 0.34, "isotope": "91Zr", "quadrupole_coupling_size_MHz": 8.04, "highest_NQR_line_MHz": 2.36}, "Ti1": {"Vzz_1e21_V_per_m2": 2.09, "asymmetry": 0.2, "isotope": "49Ti", "quadrupole_coupling_size_MHz": 12.5, "highest_NQR_line_MHz": 2.66}, "Ti2": {"Vzz_1e21_V_per_m2": 2.1, "asymmetry": 0.2, "isotope": "49Ti", "quadrupole_coupling_size_MHz": 12.6, "highest_NQR_line_MHz": 2.68}, "C1": {"Vzz_1e21_V_per_m2": 0.11, "asymmetry": 0.52}, "C2": {"Vzz_1e21_V_per_m2": 0.14, "asymmetry": 0.17}, "Sb1": {"Vzz_1e21_V_per_m2": -23.4, "asymmetry": 0.57, "Vzz_axis": "at 39° to its shortest bond (to Ti)", "isotope": "121Sb", "quadrupole_coupling_size_MHz": 308, "highest_NQR_line_MHz": 87.4}, "Sb2": {"Vzz_1e21_V_per_m2": -23.5, "asymmetry": 0.57, "Vzz_axis": "at 39° to its shortest bond (to Ti)", "isotope": "121Sb", "quadrupole_coupling_size_MHz": 308, "highest_NQR_line_MHz": 87.6}}}, "structure": {"cell": {"a": 9.945, "b": 5.742, "c": 13.83, "beta": 103.85}, "sites": [["Zr", "8f", 0.0522, 0.0828, 0.9084], ["Ti", "8f", 0.1102, 0.4157, 0.0802], ["Ti", "8f", 0.2236, 0.4177, 0.4198], ["C", "4c", 0.25, 0.25, 0], ["C", "8f", 0.0862, 0.2583, 0.5], ["Sb", "4e", 0, 0.5569, 0.25], ["Sb", "8f", 0.1803, 0.0968, 0.2504]], "relaxed_in": "r²SCAN", "starting_structure": "a calculated one from the Open Quantum Materials Database"}, "ground_state": {"method": "r²SCAN", "program": "dft", "energy_above_hull_meV_per_atom": 69, "magnetic_order": "none"}, "notes_on_the_results": {"notes": ["By Löwdin's projections, Sb1's p orbital along the axis of Vzz holds 1.38 electrons, and the two across it 1.12 each on average; Sb2's p orbital along the axis of Vzz holds 1.38 electrons, and the two across it 1.12 each on average. These counts move charge from anions to cations, so they compare only between sites with like neighbours, and to about 0.03 electron. In our tests such counts followed large changes of a gradient, but not always those of about 10%.", "At Zr, Ti1, Ti2, C1 and C2, a coarser mesh of k-points may change the gradient by up to a quarter, or by 0.04 × 10²¹ V/m² where it is small."]}, "run_times": {"this_property": ["r²SCAN single point with electric field gradients, 2 runs (24 atoms): 30 s (243 k-points) and 65 s (484 k-points) on 16 vCPUs (Intel Xeon).", "r²SCAN single point (24 atoms, 243 k-points): 30 s on 16 vCPUs (Intel Xeon).", "Together these used 33 vCPU-minutes."]}}